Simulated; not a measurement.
{"formula": "ZrCr3Ge2", "space_group": "P6_3/mmc", "property": "magnetocrystalline anisotropy and orbital moments", "method": {"name": "r²SCAN with spin–orbit coupling, in the projected form, by second variation, summed by tetrahedra", "program": "dft", "known_error": "On 20 ferromagnetic metals in our tests, given their measured structures and orders, it had the measured easy direction for 16 and the anisotropy constant within a factor of two for 10, but another order can reverse its sign. r²SCAN has no unique form for spins that can tilt. On 60 random magnets with small cells, in the DFT code but with smearing, older PAW data and coarser k-meshes, the spin–orbit part in its multicollinear form, which we trust less, differed from the projected form's by a median of 21%, and had the other sign for 6. In the projected form, second variation came within 10% of self-consistent runs for 56 of the 58 of those that had both."}, "notes": ["The anisotropy field is 2K/M, the magnetic hardness is √(K/μ₀M²), and the bound on the energy product is for a coercivity as large as that field.", "The anisotropy is for 0 K, and includes the dipolar energy. We haven't tested the orbital moments against measurements.", "The remaining notes are on the crystal's structure and ground state.", "r²SCAN puts the magnetic metals Cr, Fe and Co too low in energy beside many of their compounds, so one that has been made can seem unstable, most of all where that element is among its competing phases.", "r²SCAN can give a metal moments that are too large, or that the real one lacks, and can choose the wrong order.", "r²SCAN's large moments on Cr made several metals' volumes over 5% too large in our tests."], "values": {"anisotropy_constant_MJ_per_m3": 0.34, "anisotropy_energy_meV_per_magnetic_atom": 0.066, "easy_axis": "c", "direction_is_clear_of_the_k_point_error": true, "anisotropy_field_T": 3.4, "magnetic_hardness_parameter": 2.63, "bound_on_the_energy_product_kJ_per_m3": 12, "spin_magnetisation_T": 0.25, "orbital_moments_μB": {"spins along c": {"Zr": -0.014, "Cr1": -0.01, "Cr2": -0.003}, "spins along a": {"Zr": -0.009, "Cr1": -0.011, "Cr2": -0.005}}}, "structure": {"cell": {"a": 4.112, "c": 12.822}, "sites": [["Zr", "2b", 0, 0, 0.25], ["Cr", "2a", 0, 0, 0], ["Cr", "4f", "1/3", "2/3", 0.0707], ["Ge", "4f", "1/3", "2/3", 0.6301]], "relaxed_in": "r²SCAN", "starting_structure": "a guess, made by putting other elements into a known structure and scaling its cell"}, "ground_state": {"method": "r²SCAN", "program": "dft", "energy_above_hull_meV_per_atom": 91, "magnetic_order": "ferrimagnetic"}, "notes_on_the_results": {"notes": ["In the calculated order, spins are opposed in all of the Cr1–Cr2 pairs at 2.54 Å and in none of the Cr2–Cr2 pairs at 2.99 Å. An element's sites are numbered as they come in the structure. The real crystal's pattern can be another.", "Spin–orbit coupling is added to the collinear state by second variation. In r²SCAN the spin moments within atomic spheres are Zr −0.18, Cr1 −2.70, Cr2 2.44, Ge −0.07 μB.", "The easy axis is c. Spins at right angles to it, along a, cost 0.066 meV per magnetic atom more, so K = 0.340 MJ/m³, to within about 0.010 from the k-points and how they are summed.", "In meV per magnetic atom, the energy along a less that along c is made of +0.0394 from spin–orbit coupling in second variation with smearing, −0.0040 from removing the smearing and +0.0309 from the dipolar fields between the atoms (without a sample's shape). Half the change in each element's spin–orbit energy is Zr +0.0182, Cr −0.0220, Ge +0.0432. That splits what two elements cause together equally between them, and would add up to the first part if second order were exact.", "Orbital moments are means over a site's atoms, projected on orthogonalised (Löwdin) atomic orbitals, in second variation, and positive where parallel to the atom's spin.", "The dipolar part is summed over the spin density of the run without spin–orbit coupling. It leaves out each atom's field on itself, taking an atom to be all the points that lie nearest to it. With touching spheres as the atoms, it would be +0.0330 meV per magnetic atom, in place of +0.0309.", "In its projected form, r²SCAN sees the spin density only along the direction that is being tested, so a tilt of the spins away from that direction has no exchange field.", "The finest k-mesh has 1,944 points. The directions' energies are summed on it by tetrahedra, which have no smearing but converge more slowly with the k-mesh. The density, the spin and orbital moments and the elements' shares have a Gaussian smearing of 0.1 eV. The PAW data and the cutoff, of 528 eV, are the defaults of the DFT code."]}, "run_times": {"this_property": ["r²SCAN single point (12 atoms, 243 k-points, spin-polarised): 19 s on 4 vCPUs (Intel Xeon).", "NumPy and SciPy, dipolar sum over the spin density: 8 s on 4 vCPUs (Intel Xeon).", "r²SCAN single point with force-theorem magnetic anisotropy, continued from the converged state (12 atoms, 243 k-points, 1,944-point k-mesh for the non-self-consistent bands, spin-polarised): 2.5 min on 4 vCPUs (Intel Xeon).", "Together these used 12 vCPU-minutes."]}}